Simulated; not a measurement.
{"formula": "BaSnF6", "space_group": "R-3", "property": "Seebeck coefficient against doping and temperature", "of": {"carriers": "electrons"}, "method": {"name": "Boltzmann equation at a constant relaxation time, on r²SCAN's bands with spin–orbit coupling", "program": "The DFT code and BoltzTraP2 26.3.1"}, "notes": ["BoltzTraP2 interpolated the bands from 180 k-points that symmetry leaves distinct, and misses further points near the edges by about 1 meV.", "Each mass is that of one parabolic band with as many electrons and the same conductivity or Seebeck coefficient.", "The values without an axis are for grains of all orientations side by side.", "While one sign of carrier conducts, the coefficient depends on how the relaxation time changes with energy, and not on its length. The second set of values has scattering in proportion to the density of states, which in doped crystals missed measurements by more, nearly always falling short, and sometimes had the wrong sign.", "The highest power factor is sought among the dopings of 10¹⁷ to 10²¹ per cm³ that give the coefficient the carriers' own sign, and leave the Fermi level within 0.5 eV of the gap.", "Doping only moves the Fermi level in the static crystal's bands, which is crude at 10²¹ per cm³. Phonon drag and polarons are left out, and whether the crystal can be so doped or so heated isn't calculated.", "The remaining notes are on the crystal's structure and ground state.", "The gap of a halide in r²SCAN is typically 25 to 35% too narrow, by our tests."], "caution": "Some of these results are doubtful; see the notes after them.", "structure": {"cell": {"a": 7.407, "c": 7.383}, "sites": [["Ba", "3a", 0, 0, 0], ["Sn", "3b", 0, 0, 0.5], ["F", "18f", 0.0669, 0.2346, 0.6657]], "relaxed_in": "r²SCAN", "starting_structure": "a calculated one from the Materials Project"}, "values": {"net_doping_per_cm3": [1e+18, 1e+19, 1e+20, 1e+21], "seebeck_coefficient_microvolt_per_K": {"300 K": [-437, -244, -86, -20], "600 K": [-528, -331, -150, -41], "900 K": [-582, -384, -196, -60]}, "seebeck_coefficient_with_scattering_by_density_of_states_microvolt_per_K": {"300 K": [-386, -197, -56, -4], "600 K": [-476, -281, -107, -8], "900 K": [-527, -330, -145, -15]}, "seebeck_coefficient_by_axis_microvolt_per_K": {"a": {"300 K": [-437, -244, -86, -20], "600 K": [-528, -331, -150, -40], "900 K": [-581, -384, -196, -59]}, "c": {"300 K": [-437, -244, -87, -21], "600 K": [-528, -332, -151, -42], "900 K": [-582, -385, -197, -61]}}, "conductivity_over_relaxation_time_1e18_per_ohm_m_s": {"300 K": [0.042, 0.42, 4.0, 30], "600 K": [0.041, 0.4, 3.9, 30], "900 K": [0.038, 0.38, 3.7, 28]}, "conductivity_over_relaxation_time_by_axis_1e18_per_ohm_m_s": {"a": {"300 K": [0.042, 0.42, 4.0, 30], "600 K": [0.04, 0.4, 3.9, 29], "900 K": [0.038, 0.38, 3.7, 28]}, "c": {"300 K": [0.043, 0.43, 4.1, 31], "600 K": [0.041, 0.41, 4.0, 31], "900 K": [0.039, 0.39, 3.8, 30]}}, "fermi_level_above_the_conduction_band_bottom_eV": {"300 K": [-0.07, 0.0, 0.11, 0.48], "600 K": [-0.19, -0.06, 0.09, 0.47], "900 K": [-0.33, -0.15, 0.06, 0.45]}, "conductivity_mass_in_electron_masses": {"300 K": [0.66, 0.67, 0.7, 0.94], "600 K": [0.69, 0.7, 0.72, 0.96], "900 K": [0.73, 0.73, 0.76, 0.99]}, "seebeck_mass_in_electron_masses": {"300 K": [0.64, 0.65, 0.65, 0.68], "600 K": [0.65, 0.65, 0.66, 0.68], "900 K": [0.66, 0.66, 0.67, 0.67]}, "highest_power_factor_over_relaxation_time_1e10_W_per_m_K2_s": {"300 K": 3.3, "600 K": 8.9, "900 K": 15}, "doping_at_that_power_factor_per_cm3": {"300 K": 5e+19, "600 K": 1e+20, "900 K": 2e+20}, "seebeck_coefficient_at_that_power_factor_microvolt_per_K": {"300 K": -130, "600 K": -138, "900 K": -144}, "gap_of_these_bands_eV": 6.39}, "ground_state": {"method": "r²SCAN", "program": "dft", "energy_above_hull_meV_per_atom": 0, "magnetic_order": "none"}, "notes_on_the_results": {"notes": ["The bands have a gap of 6.39 eV, against a gap of 6.38 eV without spin–orbit coupling.", "Within 0.3 eV of their bottom, the conduction bands have minima at Γ (one valley)."], "on_the_method": {"known_error": "In our only tests with gaps over 1 eV in r²SCAN, on three oxides and TiCoSb, whose gaps reach 2.2 eV, it fell short of all 14 measured coefficients, typically by a third."}}, "run_times": {"this_property": ["r²SCAN+SOC single point with band energies, 3 runs (8 atoms, 81 k-points): from 8 s (bands at 56 k-points) to 16 s (bands at 121 k-points) on 16 vCPUs (AMD EPYC), summing to 36 s.", "BoltzTraP2, band interpolation and Boltzmann transport (8 atoms, 12 bands, 180 irreducible k-points): 10 s on 4 vCPUs (Intel Xeon).", "BoltzTraP2, band interpolation and search for valleys (8 atoms, 12 bands, 180 irreducible k-points): 5 s on 4 vCPUs (Intel Xeon).", "Together these used 11 vCPU-minutes."]}}